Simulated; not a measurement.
{"formula": "SbS2", "space_group": "C2/m", "property": "point defect", "of": {"defect": "S vacancy", "site": ["S", "4i", 0.4187, 0, 0.4486]}, "method": {"name": "DD-RSH-CAM supercell at one k-point, with the atoms held where r²SCAN+rVV10 left them after a search in PBEsol, and corrected for its size", "program": "VASP 6.6.1, with our DFT code for the band gap and the permittivities, and pydefect 0.10.1 for the correction", "known_error": "Seven anion vacancies' levels were 0.2 eV from measured ones on average."}, "notes": ["The remaining notes are on the crystal's structure and ground state.", "The gap in r²SCAN+rVV10 is typically 20 to 30% too narrow, by our tests."], "structure": {"cell": {"a": 15.302, "b": 3.91, "c": 11.586, "beta": 124.03}, "sites": [["Sb", "4i", 0.1174, 0, 0.4148], ["Sb", "4i", 0.1868, 0, 0.0783], ["S", "4i", 0.168, 0, 0.8527], ["S", "4i", 0.2874, 0, 0.6442], ["S", "4i", 0.4187, 0, 0.4486], ["S", "4i", 0.4686, 0, 0.0597]], "relaxed_in": "r²SCAN+rVV10", "starting_structure": "a calculated one from the Open Quantum Materials Database"}, "values": {"host_band_gap_eV": 1.73, "stable_charges": [0, -2], "transition_levels": [{"charges": "0/-2", "above_valence_band_eV": 1.23, "below_conduction_band_eV": 0.5}]}, "ground_state": {"method": "r²SCAN+rVV10", "program": "our DFT code", "energy_above_hull_meV_per_atom": 7, "magnetic_order": "none"}, "notes_on_the_results": {"notes": ["Charges from +2 to −2 were calculated, in a supercell of 48 atoms whose images lie 9.6 Å apart. There, at one mean-value k-point, away from Γ, VASP relaxed ten defect structures with PBEsol, and then, with r²SCAN+rVV10, the best at each charge that the defect held. A relaxation stops, often at its first step in the second functional, once it is predicted to gain under 4 meV more in the first or 8 meV in the second, and that gain is counted. One that runs out of steps may have up to 50 meV left. The size correction (after Kumagai and Oba) uses a static permittivity taken as 9 to over 200 by axis. In our DFT code's perturbation theory with r²SCAN a polar vibration is too near zero in frequency to fix the permittivity, and that vibration is taken as real and very soft. Of three sites it is on the one that is lowest at a charge of 0, by 0.14 and 0.89 eV in PBEsol. Its other charges were started only there, and on another site its levels may differ. Of the four sites that S has, only three were calculated.", "VASP then ran DD-RSH-CAM on three of the defect's structures and on the perfect cell, with the atoms held. Those are the states that were stable in r²SCAN or might become so, and the hybrid hasn't tested any other charge. The valence-band top is the perfect cell's highest level, moved by r²SCAN's step from its k-point to the true top, and the gap of 1.7 eV is DD-RSH-CAM's by our DFT code. These values leave out spin–orbit coupling, which narrows the ground state's gap by 0.03 eV. DD-RSH-CAM's share of exact exchange falls from 100% at short range to 9% at long range, which is the inverse of the crystal's electronic permittivity, and is half way between at 0.4 Å.", "As the Fermi level rises through the gap, the defect's charge goes from 0 to −2. (0/−2) lies 1.23 eV above the valence-band top and 0.50 eV below the conduction-band bottom. It takes more than one electron at once (negative U), and there the charge −1 lies 0.25 eV higher. No positive state was found to be stable in the gap.", "Counting from the valence-band top, the study from r²SCAN+rVV10's energies, in HSE06's gap of 1.7 eV, has (0/−2) at 1.16 eV. That puts (0/−2) 0.56 eV below HSE06's conduction-band bottom.", "At a charge of 0, its nearest S (at first 2.07 Å away) moves about 0.2 Å inwards. At a charge of −2, its nearest S (at first 2.07 Å away) moves about 0.25 Å inwards, and two Sb have formed a bond of 3.01 Å."]}, "run_times": {"this_property": ["Our DFT code, r²SCAN DFPT permittivity and Born charges with their ground state (12 atoms, 54 k-points, further k-points of its own for the field's response): 45 s on 16 vCPUs (AMD EPYC).", "Our DFT code, RPA@r²SCAN dielectric matrix at one q-point with its ground state (12 atoms, 3 k-points, 1,198 empty bands, 150 eV screening cutoff): 47 s on 16 vCPUs (Intel Xeon).", "Our DFT code, DD-RSH-CAM single point (12 atoms, 54 k-points): 92 s on 16 vCPUs (AMD EPYC).", "Our DFT code, DD-RSH-CAM's screened stand-in single point with band energies (12 atoms, 54 k-points, bands at 5 k-points): 3.1 min on 16 vCPUs (Intel Xeon).", "Our DFT code, r²SCAN single point, 2 runs (12 atoms): 7 s (36 k-points) and 11 s (144 k-points) on 4 vCPUs (AMD EPYC).", "Our DFT code, r²SCAN single point with band energies (12 atoms, 36 k-points, bands at 99 k-points): 7 s on 16 vCPUs (AMD EPYC).", "Our DFT code, r²SCAN single point with band energies, 3 runs (12 atoms, 36 k-points): from 12 s (bands at 29 k-points) to 15 s (bands at 49 k-points) on 4 vCPUs (AMD EPYC), summing to 41 s.", "Our DFT code, HSE06 single point with band energies (12 atoms, 54 k-points, bands at 5 k-points): 75 s on 16 vCPUs (AMD EPYC).", "Our DFT code, r²SCAN single point with band energies (12 atoms, 81 k-points, bands at 4 k-points): 8 s on 4 vCPUs (AMD EPYC).", "Our DFT code, r²SCAN DFPT Γ-point phonons, permittivity and Born charges with their ground state (12 atoms, 54 k-points, further k-points of its own for the field's response): 2.3 min on 4 vCPUs (AMD EPYC).", "Our DFT code, r²SCAN DFPT Γ-point phonons with their ground state (12 atoms, 216 k-points): 6 s on one H100 GPU.", "pydefect, finite-size charge corrections, 11 runs: 2 to 4 s each on 4 vCPUs, summing to 32 s.", "Its runs, timed or not, include those on the perfect crystal, and the semilocal search for the defect's structures."]}}